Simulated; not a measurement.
{"formula": "Ba3SrMo2O9", "space_group": "P-3m1", "property": "altermagnetism and spin splitting", "method": {"name": "r²SCAN+U (U = 2.7 eV on Mo)", "program": "dft", "known_error": "Its classing of a given order agreed with a second analysis for all 137 antiferromagnets in our tests, so it is as sure as the calculated order and structure."}, "notes": ["In the calculated order, spins are opposed in all of the Mo–Mo pairs at 4.21 Å and in none at 5.96 Å. The real crystal's pattern can be another.", "The remaining notes are on the crystal's structure and ground state.", "The gap in r²SCAN+U may be too narrow, but a U on Mo or W can also open a gap in a crystal that is really a metal.", "r²SCAN+U can choose the wrong magnetic order, or give one to a crystal that really has none.", "A U can give moments to a compound with one d electron that really has none, as it does the metal SrVO₃, and VO₂, whose ions really pair."], "caution": "The crystal's structure or ground state is in some doubt; see the notes after the results.", "structure": {"cell": {"a": 5.96, "c": 7.452}, "sites": [["Ba", "1a", 0, 0, 0], ["Ba", "2d", "1/3", "2/3", 0.3006], ["Sr", "1b", 0, 0, 0.5], ["Mo", "2d", "1/3", "2/3", 0.8373], ["O", "3e", 0.5, 0, 0], ["O", "6i", 0.1787, 0.8213, 0.7034]], "relaxed_in": "r²SCAN+U (U = 2.7 eV on Mo)", "starting_structure": "a calculated one from the Alexandria database"}, "values": {"is_altermagnet": false, "largest_spin_moment_within_a_sphere_μB": 0.48}, "ground_state": {"method": "r²SCAN+U", "program": "dft", "energy_above_hull_meV_per_atom": 35, "magnetic_order": "antiferromagnetic"}, "notes_on_the_results": {"notes": ["It isn't an altermagnet, since a translation takes one spin's atoms to the other's, which makes the two spins' bands the same at every k-point. None of the orders that were searched is one.", "The remaining notes are on the crystal's structure and ground state.", "Started from a learned potential's guess instead, DFT relaxes the crystal into another form, with space group C2 and 15.29 Å³ per atom, which is 13 meV per atom lower, and which the energy above the hull doesn't count."]}}